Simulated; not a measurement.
{"formula": "Rb2TbScTe4", "space_group": "P2/m", "property": "point defect", "of": {"defect": "Tb on Rb's site", "site": ["Rb", "1e", 0.5, 0.5, 0]}, "method": {"name": "r²SCAN+rVV10 supercell at one k-point, searched from several starting structures in PBEsol, corrected for its size, and set against HSE06's band edges, with the 4f electrons of Tb held in the core, as many as Tb³⁺ has", "program": "VASP 6.6.1, with our DFT code for the band edges and the permittivity, and pydefect 0.10.1 for the correction", "known_error": "This sort of defect wasn't checked systematically, but donors' levels deeper than 0.1 eV were 0.4 eV from measured ones on average, and anion vacancies' 0.6 eV; any level at which the 4f shell of Tb gains or loses an electron is missing, and so is any charge that needs one; formation energies were 0.5 eV off for Schottky and Frenkel pairs, nearly all in halides, and a like calculation of neutral oxygen vacancies was 0.8 eV off."}, "notes": ["Charges from +2 to −2 were calculated, in a supercell of 48 atoms whose images lie 9.8 Å apart. There, at one mean-value k-point, away from Γ, VASP relaxed 19 defect structures with PBEsol, and then, with r²SCAN+rVV10, the best at each charge that the defect held. A relaxation stops, often at its first step in the second functional, once it is predicted to gain under 4 meV more in the first or 8 meV in the second, and that gain is counted. One that runs out of steps may have up to 50 meV left. The size correction (after Kumagai and Oba) uses a static permittivity of 7.8 to 15.7 by axis. Of two sites it is on the one that is lowest at a charge of +2, by 0.19 eV in PBEsol. Its other charges were started only there, and on another site its levels may differ.", "Each charge's spin was chosen at a k-point that splits degenerate levels, and in PBEsol unless another came close there, so a higher one may be the true one. Only the nearest neighbours are listed, so longer bonds may be left out.", "The remaining notes are on the crystal's structure and ground state.", "Tb is calculated as trivalent, with its 4f electrons held in the core, so their moment and levels are left out. Its PAW file is pslibrary's, regenerated with an added f projector that was set by agreement with VASP.", "The gap in r²SCAN+rVV10 is typically 20 to 30% too narrow, by our tests."], "caution": "Some of these results are doubtful; see the notes after them.", "structure": {"cell": {"a": 7.626, "b": 4.399, "c": 8.792, "beta": 106.77}, "sites": [["Rb", "1a", 0, 0, 0], ["Rb", "1e", 0.5, 0.5, 0], ["Tb", "1f", 0, 0.5, 0.5], ["Sc", "1g", 0.5, 0, 0.5], ["Te", "2m", 0.2438, 0, 0.6996], ["Te", "2n", 0.2789, 0.5, 0.3059]], "relaxed_in": "r²SCAN+rVV10", "starting_structure": "a calculated one from the Alexandria database"}, "values": {"host_band_gap_eV": 1.72, "stable_charges": null, "transition_levels": [{"charges": "+2/+1", "above_valence_band_eV": null, "below_conduction_band_eV": null}, {"charges": "+1/0", "above_valence_band_eV": null, "below_conduction_band_eV": null}], "formation_energy_with_fermi_level_at_valence_band_top_eV": {"+2": -0.65, "+1": null, "0": 2.17}, "formation_energy_with_fermi_level_in_mid_gap_eV": null, "growth_for_these_energies": {"favours_the_defect": "most", "chemical_potentials_from_elements_at_0_K_eV": {"Tb": -0.86, "Rb": -0.58}, "in_equilibrium_with": ["the phases into which the crystal would decompose, in its place", "solid RbScTe₂ (structure by analogy)", "solid RbTbTe₂ (structure by analogy)", "solid ScTe from the Materials Project"]}, "opposite_growth": {"chemical_potentials_from_elements_at_0_K_eV": {"Tb": -4.1, "Rb": -1.6}, "in_equilibrium_with": ["the phases into which the crystal would decompose, in its place", "solid RbTbTe₂ (structure by analogy)", "solid Rb₂Te₂ from the Materials Project"], "adds_to_formation_energy_eV": 2.21}, "unpaired_electrons_outside_4f_shells": {"+2": 0, "+1": 1, "0": 2}}, "ground_state": {"method": "r²SCAN+rVV10", "program": "our DFT code", "energy_above_hull_meV_per_atom": 8, "magnetic_order_without_4f_moments": "none"}, "notes_on_the_results": {"notes": ["Aligned by the mean electrostatic potential, HSE06's valence-band top lies 0.19 eV below r²SCAN+rVV10's, and its conduction-band bottom 0.24 eV above r²SCAN+rVV10's, whose gap is 1.28 eV with the supercell's settings. Spin–orbit coupling is left out, and may narrow that gap by up to a few tenths of an eV. The 4f electrons of Tb are held in the core, so any band edge, level or trapping that they would bring is left out. Unless it is said below, a deep level stays put while those edges move, so its depth changes by that edge's shift.", "The charges' crossing (+2/0) lies 1.41 eV above the valence-band top. At a charge of 0 the electron has a wide orbital made of the band's own states, so that electron's energy is counted from the conduction-band bottom, and moves with it from r²SCAN to HSE06.", "At a charge of +2, it has 6 Te at 3.23 to 3.35 Å, where Rb had 6 Te at 3.56 Å. At a charge of 0, with two unpaired electrons and 46% of the atoms' spin on two Tb and one Sc, it has 6 Te at 3.29 to 3.36 Å, where Rb had 6 Te at 3.56 Å. At a charge of +1 the defect has the localised electron. 38% of its orbital is on one Tb, with 31% in all on three more Tb, up to 6.5 Å away. The first Tb's 6 bonds to Te, of 3.23 to 3.35 Å, lengthen by between 0.00 and 0.03 Å. Farther out, two Tb at 6.56 Å move most, by 0.08 Å.", "These energies put the crystal 8 meV per atom above its competing phases of other formulas, which is within the functional's error, so it is taken as level with them, which narrows the chemical potentials' range or fixes them.", "The following capture's numbers are only for information, and aren't settled, since the energy of one of its two charges isn't. At a charge of +1 the defect can capture a hole from the valence-band top, which frees 1.14 eV. The atoms then move, by 2.0 amu^½ Å in mass-weighted distance, and give 0.19 eV to phonons, so the emission peaks at 0.96 eV. Of that relaxation, 0.13 eV is the correction for the cell's size, mostly for the ions' polarisation beyond it. The motion and its forces are only those within the cell. They relax too little within the cell for the phonons' energy to be told from noise, but by a classical estimate the band is 0.23 eV wide at half its height at 300 K. As it came, that energy is 19 meV, for a Huang–Rhys factor of 9.8, which is only for information. The two states' parabolas cross 1.2 eV up, which is the classical barrier to capture without light. Any error in HSE06's gap passes into these energies.", "At a charge of +1 the electron is loosely trapped. In our tests such ones came out up to 1.1 eV deeper than in HSE06, so that charge's energy and levels aren't settled. That charge may be the lowest in mid-gap, so the energy there isn't settled.", "These numbers aren't settled, and are only for information. The charges that came out stable are +2, +1 and 0. With the Fermi level at the valence-band top, the formation energy came out at 0.49 eV at a charge of +1. A localised carrier's energy is from an orbital of the distorted cell without it, and moves with its band edge from r²SCAN to HSE06. Counted from the valence-band top, the runs put the level (+2/+1) at 1.14 eV and the level (+1/0) at 1.68 eV. In mid-gap the formation energy came out at 1.06 eV.", "With the Fermi level at the valence-band top, the formation energy is 4.12 eV at a charge of −1 and 6.13 eV at −2. By these runs those charges are never stable, and in a larger cell the defect may not keep them.", "With the Fermi level less than 0.33 eV above the valence-band top its energy is below zero, so it would form until it had pushed the Fermi level back."]}, "run_times": {"this_property": ["Our DFT code, r²SCAN single point, 2 runs (8 atoms): 7 s (36 k-points) and 17 s (140 k-points) on 4 vCPUs (Intel Xeon).", "Our DFT code, r²SCAN single point with band energies (8 atoms, 36 k-points, bands at 96 k-points): 14 s on 16 vCPUs (Intel Xeon).", "Our DFT code, r²SCAN single point with band energies, 2 runs (8 atoms): 12 s (36 k-points, bands at 21 k-points) and 13 s (72 k-points, bands at 4 k-points) on 4 vCPUs (Intel Xeon).", "Our DFT code, HSE06 single point with band energies (8 atoms, 48 k-points, bands at 1 k-point): 1.9 min on 16 vCPUs (Intel Xeon).", "Our DFT code, r²SCAN DFPT Γ-point phonons, permittivity and Born charges with their ground state (8 atoms, 80 k-points, 384-point k-mesh for the field's response in a reduced basis, 672-point k-mesh for the sum of the electric susceptibility): 9.0 min on 16 vCPUs (Intel Xeon).", "pydefect, finite-size charge corrections, 24 runs: 2 to 6 s each on 4 vCPUs (AMD EPYC), summing to 71 s.", "Its runs, timed or not, include those on the perfect crystal, and any on an element, but not those behind its hull of competing phases."]}}